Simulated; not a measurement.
{"formula": "BaLa2Te4", "space_group": "Cmcm", "property": "orbital make-up of the electronic states", "method": {"name": "r²SCAN+rVV10, with Löwdin's projections of the states", "program": "our DFT code", "known_error": "In our tests on 61 crystals, our DFT code and VASP agreed within 0.05 eV on a centre and 1 point on a share nine times in ten, but another choice of orbitals often changes a share by 10 to 60% of itself, and typically moves a centre by 0.1 eV, or by 0.3 for an early metal's d and 0.7 for a metal's p."}, "notes": ["Our DFT code projects the states on free atoms' orbitals, made orthogonal by Löwdin's method, and our own script averages over energy, so counts and shares are approximate.", "A shell's centre is the mean energy of the middle 80% of its filled states, over all its element's atoms, and its marks are the means around their 10% and 90% points. Its count includes its share of the bonds, so a formally empty shell has one too.", "Energies are from the valence-band top, and states are counted down to −12 eV, or −17 for Ba 5p, La 5d, Te 5s and Te 5p. A shell may have gaps between its marks, so its centre is a mean and needn't be a level. Weight in a distant band can pull a mark far out, and the centre too.", "The shares of the highest filled and the lowest empty state are means over any states that are degenerate with them. Those within 0.3 eV can differ, since a flatter band nearby can outweigh that state.", "The rest of the states lies in shells that aren't named, such as most elements' outer s, or in no orbital, as between the atoms. Most metals' empty p shells aren't projected on, so their neighbours' counts and shares take in part of that weight.", "The empty d shell of Ba is projected on for the shares, and not for the counts.", "The d shells of Ba and La are wide enough to take in part of the neighbours' states, so their weight in the filled states can be too high.", "The f shell of La is empty in the free atom, so its count is mixed in from other states, and its weight in the filled states depends much on the projection.", "r²SCAN puts the empty f levels of La too low, so their share of the lowest empty states can be too high.", "These states are calculated without spin–orbit coupling, which would split Ba 5p and Te 5p.", "The remaining notes are on the crystal's structure and ground state.", "Without spin–orbit coupling, a narrow gap in r²SCAN+rVV10 of a compound of Sb, Te, Hg or Tl can be too wide as well as too narrow.", "With spin–orbit coupling a gap in r²SCAN+rVV10 is usually too narrow, so it needn't be nearer the real one than the gap without."], "structure": {"cell": {"a": 4.644, "b": 15.161, "c": 15.645}, "sites": [["Ba", "4c", 0, 0.1117, 0.25], ["La", "8f", 0, 0.3654, 0.0671], ["Te", "4a", 0, 0, 0], ["Te", "4c", 0, 0.4468, 0.25], ["Te", "8f", 0, 0.2707, 0.6182]], "relaxed_in": "r²SCAN+rVV10", "starting_structure": "a calculated one from the Alexandria database"}, "values": {"filled_shells": {"Ba 5p": {"electrons_per_atom": 6.0, "centre_eV": -12.91, "lower_mark_eV": -13.0, "upper_mark_eV": -12.6}, "La 5d": {"electrons_per_atom": 1.8, "centre_eV": null, "lower_mark_eV": null, "upper_mark_eV": -0.9}, "La 4f": {"electrons_per_atom": 0.2, "centre_eV": -0.93, "lower_mark_eV": -3.1, "upper_mark_eV": -0.3}, "Te 5s": {"electrons_per_atom": 1.8, "centre_eV": -9.85, "lower_mark_eV": -10.4, "upper_mark_eV": -9.4}, "Te 5p": {"electrons_per_atom": 4.8, "centre_eV": -1.48, "lower_mark_eV": -2.5, "upper_mark_eV": -0.5}}, "shares_within_0.3_eV_of_the_valence_band_top_percent": {"Te 5p": 85, "La 4f": 6, "La 5d": 5, "Ba 5d": 3, "the rest": 2}, "shares_within_0.3_eV_of_the_conduction_band_bottom_percent": {"La 5d": 75, "Ba 5d": 9, "Te 5p": 6, "La 4f": 4, "the rest": 5}, "shares_of_the_highest_filled_state_percent": {"Te 5p": 85, "La 4f": 11, "Ba 5d": 2, "La 5d": 1, "the rest": 2}, "shares_of_the_lowest_empty_state_percent": {"La 5d": 76, "Ba 5d": 14, "Te 5p": 4, "La 4f": 2, "the rest": 4}}, "ground_state": {"method": "r²SCAN+rVV10", "program": "our DFT code", "energy_above_hull_meV_per_atom": 46, "magnetic_order": "none"}, "notes_on_the_results": {"notes": ["Part of La 5d lies far down, among the s bands, which pull its lower mark down to −8.6 eV, and can pull its centre too, which comes out at −2.32 eV, so neither is given as a value.", "The highest energy at which Ba 5p holds most of the states is −12.74 eV, and the next band begins 2.15 eV above that.", "The remaining notes are on the crystal's structure and ground state.", "The crystal lies 46 meV per atom above another structure of this formula, one built by analogy in space group I-42d."]}, "run_times": {"this_property": ["Our DFT code, r²SCAN+rVV10 single point with density of states, 2 runs (14 atoms, 108 k-points, 676-point k-mesh for the density of states): 87 to 93 s each on 16 vCPUs (AMD EPYC).", "Of these, the runs added for the analysis of the shells (methods run: r²SCAN+rVV10) used 25 vCPU-minutes.", "Of these, the runs added for the analysis of the band edges (methods run: r²SCAN+rVV10) used 23 vCPU-minutes.", "A calculation may also rest on runs that weren't added for it."]}}